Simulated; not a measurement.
{"kind": "a ferroelectric domain wall's energy and its barrier to moving", "material": "PbTiO₃", "phase": "the tetragonal perovskite (P4mm), whose non-polar parent is cubic", "condition": "a bulk crystal strained across its polar axis, by +1% in both directions, with c relaxed, as in a film", "wall": "180° wall on (100)", "method": "Plane-wave PAW DFT at 0 K, with no applied field and no zero-point energy, in our DFT code, whose builds are named with the runs below. The main method is r²SCAN+rVV10, on whose forces the structures were relaxed. The periodic cell has 45 sites and two walls, and is 35 Å long. Its first two vectors are the single domain's, and its third was free, under that domain's own stress, so that the energies are enthalpies. The two domains were joined at a plane and relaxed, from 2 starts. The learned potential PET-MAD then relaxed 15 shaken or shifted copies of one wall, and DFT tried 1 of the other forms that it found. The step is a climbing elastic band of 5 images, on which one wall moves by 3.91 Å to its next like place, everywhere at once. PET-MAD relaxed 6 starting paths, and DFT 1 of them, with steps that the potential proposed. All that was done again in r²SCAN and PBEsol, each from its own relaxed crystal. The values in LDA and HSE06 are single points on the main method's structures, which tend to agree better than separate relaxations would. In one test such points' barriers in the LDA and HSE06 changed by 15 mJ/m² with the cell's length, or about a fifth of a typical 180° wall's. Our DFT code's energies are on a 6×6×1 k-mesh through Γ, where the relaxations had it shifted, at a cutoff of 540 eV (510 in HSE06). Its search for lower electronic states was on for each of those points, which were closed shells, without spin. A real wall moves far more easily, by small nuclei and with the help of heat.", "numerical_checks": "In a few early wurtzites and PbTiO₃, VASP's wall energies and barriers on the same structures lay within 3% of these. In 19 walls a search three times as wide changed no energy by over 0.1%, and lowered no barrier by over 3.4 mJ/m² (7%). In short cells of 17 wurtzites and PbTiO₃ the RPA's wall energies lay 3 to 14% over r²SCAN's, and its barriers within 9%. In AgI, CuI and CuBr its energies were 25 to 290% higher, and its barriers up to 41%. In nine fluorites its energies lay within 3%, but for the Pbca wall's, which were about 10 mJ/m² (35 to 71%) lower, and its barriers were up to 54% higher. In longer cells GaN's values moved by under 1%, and the energy and barrier of PbTiO₃'s 90° wall by 1.5 and 11%.", "series": ["The 180° wall on (100), in bulk PbTiO₃ that is strained across its polar axis, changing the biaxial strain"], "lab_check": "No measured barrier or binding energy was found, nor any directly measured wall energy, so those are unchecked. The check on walls' widths was missed. In the main method PbTiO₃'s 90° wall has a width 2ξ of 3.5 Å, against 10 to 15 Å imaged at room temperature (65 to 77% less), and its energy of 70 mJ/m² is 40% above an estimate from those images (both as quoted in arXiv:cond-mat/0109257). Its 180° wall on SrTiO₃'s lattice goes from −90% to +90% in 1.4 cells, against 2 to 3 (arXiv:2209.01912). BaTiO₃'s 90° wall couldn't be compared, since its unstrained tetragonal phase is unstable at 0 K. PbTiO₃'s c/a is 1.086 in the main method and 1.167 in plain r²SCAN, against 1.064 at room temperature (2 and 10% more; doi:10.1107/S2052520616005114). Fe paired with an oxygen vacancy pins walls more than Nb does, as the hardening of PZT suggests (PMC5458888).", "wall_energy_mJ_per_m2": {"r²SCAN+rVV10": 165.6, "r²SCAN": 277.1, "PBEsol": 172.7, "LDA": 172.2, "HSE06": 188.4}, "barrier_to_one_step_mJ_per_m2": {"r²SCAN+rVV10": 71.5, "r²SCAN": 291.0, "PBEsol": 94.0, "LDA": 82.7, "HSE06": 90.4}, "agreement": "The methods agree on the sign of the wall's energy, and span 40% of the largest value. The methods agree on the sign of the barrier, and span 75% of the largest value.", "frame": "The wall lies in the xy plane, with the domain A above it and B below, and a step moves it upwards, so that B grows. From the non-polar parent, A's cations are shifted against its anions towards +x, and B's towards −x, and at a 90° wall both towards +z as well. A row is a line of atoms along x.", "in_r²SCAN+rVV10": {"single_domain": {"lattice_Å": {"a": 3.914, "c": 4.115}, "tensile_stress_GPa": {"a": 1.8, "c": 0.0}, "change_of_polarisation_as_the_wall_passes_by_Berry_phases_µC_per_cm2": 177.4}, "expansion_across_the_wall_pm": -1, "offset_of_A's_Ti_lattice_from_B's_along_x_and_y_pm": [33, -1], "width_2ξ_of_a_tanh_profile_Å": 3.8, "largest_polar_shift_along_y_in_the_wall_Å": 0.26, "rows_across_the_wall": {"columns": "element, height above the wall (Å), shift along x (Å) from the middle of its 12 or 6 oxygens", "rows": ["Pb -7.8 -0.470", "Ti -5.9 -0.304", "Pb -3.9 -0.456", "Ti -2.0 -0.237", "Pb 0.0 -0.002", "Ti 1.9 0.236", "Pb 3.9 0.455", "Ti 5.9 0.304", "Pb 7.8 0.470"]}, "bonds_and_charges": {"about": "An ion's neighbours are the counter-ions within 1.27 times the mean of its three shortest bonds.", "in_a_domain": {"Ti": {"ions_by_number_of_neighbours": {"6": 1}, "shortest_mean_longest_bond_Å": [1.771, 2.007, 2.344], "least_and_most_Bader_charge": [2.31, 2.31]}, "O": {"least_and_most_Bader_charge": [-1.27, -1.2]}, "Pb": {"ions_by_number_of_neighbours": {"8": 1}, "shortest_mean_longest_bond_Å": [2.513, 2.659, 2.806], "least_and_most_Bader_charge": [1.43, 1.43]}}, "within_2.9_Å_of_the_wall": {"Ti": {"ions_by_number_of_neighbours": {"6": 2}, "shortest_mean_longest_bond_Å": [1.816, 2.002, 2.303], "least_and_most_Bader_charge": [2.31, 2.31]}, "O": {"least_and_most_Bader_charge": [-1.26, -1.22]}, "Pb": {"ions_by_number_of_neighbours": {"12": 1}, "shortest_mean_longest_bond_Å": [2.575, 2.82, 3.058], "least_and_most_Bader_charge": [1.44, 1.44]}}, "the_same_at_the_top_of_the_step": {"Pb": {"ions_by_number_of_neighbours": {"12": 2}, "shortest_mean_longest_bond_Å": [2.47, 2.825, 3.209], "least_and_most_Bader_charge": [1.43, 1.43]}, "O": {"least_and_most_Bader_charge": [-1.28, -1.22]}, "Ti": {"ions_by_number_of_neighbours": {"6": 1}, "shortest_mean_longest_bond_Å": [1.816, 1.994, 2.098], "least_and_most_Bader_charge": [2.33, 2.33]}}}, "step": {"wall's_area_in_the_cell_Å2": 16.1, "images'_energies_meV": [0, 5, 29, 72, 28, 4, 0], "share_of_the_step's_dipole_by_formal_charges": [0.0, 0.12, 0.29, 0.51, 0.73, 0.9, 1.0], "furthest_move": "Pb, by 0.37 Å"}}, "in_r²SCAN": {"lattice_Å": {"a": 3.88, "c": 4.351}, "tensile_stress_GPa": {"a": 1.2, "c": 0.0}, "change_of_polarisation_as_the_wall_passes_by_Berry_phases_µC_per_cm2": 217.9, "width_2ξ_Å": 2.3}, "in_PBEsol": {"lattice_Å": {"a": 3.896, "c": 4.149}, "tensile_stress_GPa": {"a": 1.2, "c": 0.0}, "change_of_polarisation_as_the_wall_passes_by_Berry_phases_µC_per_cm2": 183.4, "width_2ξ_Å": 3.5}, "band_edges": {"about": "On the k-mesh, with the potentials lined up in the middles of the domains.", "r²SCAN+rVV10": {"gap_of_a_single_domain_eV": 2.027, "gap_of_the_cell_with_walls_eV": 2.115, "shifts_of_its_valence_and_conduction_edges_eV": [-0.04, 0.05]}, "HSE06": {"gap_of_a_single_domain_eV": 2.902, "gap_of_the_cell_with_walls_eV": 2.98, "shifts_of_its_valence_and_conduction_edges_eV": [-0.05, 0.03]}}, "structure_in_r²SCAN+rVV10": {"about": "The atoms within 5.5 Å of the plane where the domains were joined, in Å.", "cell": [[4.115, 0.0, 0.0], [0.0, 3.914, 0.0], [0.0, 0.0, 35.208]], "atoms": ["Pb -0.358 0.054 -3.910", "O 2.172 1.945 -3.910", "Ti 1.883 2.037 -1.946", "O 0.070 1.937 -1.922", "O 2.134 -0.012 -1.967", "Pb -0.031 0.230 0.002", "O 2.029 1.883 0.003", "Ti 2.172 2.037 1.951", "O -0.128 1.937 1.928", "O 1.923 -0.012 1.973", "Pb 0.299 0.055 3.915", "O 1.883 1.945 3.916"]}, "run_times": ["r²SCAN+rVV10 relaxation of the unit cell in our DFT code, with starts or steps proposed by the learned potential PET-MAD, and its Berry phases, 2 runs (5 atoms): 31 to 62 s each on 8 vCPUs (AMD EPYC).", "r²SCAN+rVV10 relaxations and elastic bands of a clean wall in our DFT code, with starts or steps proposed by the learned potential PET-MAD (45 atoms): 726 s on 16 vCPUs (AMD EPYC).", "r²SCAN+rVV10 single points in our DFT code, with a search for lower electronic states (45 atoms): 134 s on 16 vCPUs (AMD EPYC).", "LDA single points in our DFT code, with a search for lower electronic states (45 atoms): 68 s on 16 vCPUs (Intel Xeon).", "HSE06 single points in our DFT code, with a search for lower electronic states (45 atoms): 39 s on one H200.", "r²SCAN relaxation of the unit cell in our DFT code, with starts or steps proposed by the learned potential PET-MAD, and its Berry phases, 2 runs (5 atoms): 40 to 49 s each on 8 vCPUs (AMD EPYC).", "r²SCAN relaxations and elastic bands of a clean wall in our DFT code, with starts or steps proposed by the learned potential PET-MAD (45 atoms): 1,061 s on 16 vCPUs (AMD EPYC).", "r²SCAN single points in our DFT code, with a search for lower electronic states (45 atoms): 119 s on 16 vCPUs (AMD EPYC).", "PBEsol relaxation of the unit cell in our DFT code, with starts or steps proposed by the learned potential PET-MAD, and its Berry phases, 2 runs (5 atoms): 38 to 41 s each on 8 vCPUs (AMD EPYC).", "PBEsol relaxations and elastic bands of a clean wall in our DFT code, with starts or steps proposed by the learned potential PET-MAD (45 atoms): 915 s on 8 vCPUs (AMD EPYC).", "PBEsol single points in our DFT code, with a search for lower electronic states (45 atoms): 43 s on 16 vCPUs (AMD EPYC)."]}